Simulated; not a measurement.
{"formula": "Ca2Pt4Zn3Ga", "space_group": "P-4m2", "property": "plasma frequency and Fermi velocity", "method": {"name": "r²SCAN", "program": "The DFT code and BoltzTraP2 26.3.1", "known_error": "In our tests on 28 metals, its plasma frequencies missed the measured ones by 13% in the median and were mostly too high, most of all in the magnets Fe and FeSn, at 1.7 and 2.6 times the measured."}, "notes": ["BoltzTraP2 interpolated the bands from 276 irreducible k-points. The sums over the Fermi surface are at 300 K, without spin–orbit coupling. The plasma frequency is Drude's, unscreened. All electrons are taken to have one mean free path λ, which isn't calculated. Correlations that make electrons heavier are left out."], "structure": {"cell": {"a": 4.179, "c": 10.578}, "sites": [["Ca", "2g", 0, 0.5, 0.2392], ["Pt", "1a", 0, 0, 0], ["Pt", "1b", 0.5, 0.5, 0], ["Pt", "2g", 0, 0.5, 0.6334], ["Zn", "1c", 0.5, 0.5, 0.5], ["Zn", "2g", 0, 0.5, 0.8666], ["Ga", "1d", 0, 0, 0.5]], "relaxed_in": "r²SCAN", "starting_structure": "a calculated one from the Alexandria database"}, "values": {"plasma_frequency_eV": 4.44, "rms_fermi_velocity_1e5_m_per_s": 6.42, "resistivity_times_mean_free_path_1e-16_ohm_m2": 17.1, "lowest_plasma_frequency_eV": 3.77, "highest_plasma_frequency_eV": 4.73, "resistivity_times_mean_free_path_along_best_axis_1e-16_ohm_m2": 15.0, "resistivity_times_mean_free_path_along_worst_axis_1e-16_ohm_m2": 23.8}, "ground_state": {"method": "r²SCAN", "program": "dft", "energy_above_hull_meV_per_atom": 38, "magnetic_order": "none"}, "notes_on_the_results": {"notes": ["The plasma frequency is 4.73 eV in the ab plane and 3.77 along c, with a root mean square of 4.44. On their own k-mesh, these sums have 0.34 states per eV and atom at the Fermi level.", "The resistivity times λ is 15.0 × 10⁻¹⁶ Ω m² in the ab plane and 23.8 along c, with a harmonic mean of 17.1."]}, "run_times": {"this_property": ["r²SCAN single point with band energies (10 atoms, 256 k-points, bands at 50 k-points): 28 s on 4 vCPUs (AMD EPYC).", "r²SCAN single point with band energies, 4 runs (10 atoms, 256 k-points): from 16 s (bands at 126 k-points) to 29 s (bands at 320 k-points) on 16 vCPUs (AMD EPYC), summing to 90 s.", "BoltzTraP2, band interpolation and Boltzmann transport, 3 runs (10 atoms, 8 bands): from 8 s (50 irreducible k-points) to 9 s (126 irreducible k-points) on 4 vCPUs (AMD EPYC), summing to 25 s.", "Together these used 28 vCPU-minutes."]}}